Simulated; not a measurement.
{"material": "amorphous Dy₀.₆Ba₀.₄O₁.₃ on 4H-SiC", "family": "amorphous insulators on GaN and silicon carbide", "design": {"channel": "4H-SiC", "host": "Dy", "guest": "Ba", "share": 0.4, "nitrogen": 0}, "what": "one periodic stack of amorphous Dy₀.₆Ba₀.₄O₁.₃ and 4H-SiC(0001), with two interfaces", "formula": "Ba16Dy24C120H24O64Si120", "method": "Quenched from the melt with the learned potential PET-MAD, and partly relaxed in r²SCAN (our DFT code) with the channel's inner planes held. The barriers use this stack's line-up, HSE06 edges for the channel, and dielectric-dependent PBE0 edges for the vibrating glass. The channel is two mirrored halves, whose backs are capped with hydrogen and face each other across a gap.", "check_against_measurements": {"summary": "Barriers for holes were compared with 18 photoemission values from three groups, mostly of simple oxides on GaN. A change of insulator within one group's values was 0.63 eV off, against 1.03 eV for predicting no change, but among the metal oxides alone it was hardly better than predicting no change. Barriers for electrons failed the same check (1.6 eV off, no better than no change), and oxynitrides, the interface's own dipole and the other properties are unchecked.", "properties": {"barrier for holes": {"bar": "missed, with an error in a change of 0.63 eV, where 0.5 was allowed and predicting no change gives 1.03", "least_change_taken_as_resolved": "0.65 eV"}}, "failed": {"barrier for electrons": "an error in a change of 1.63 eV, against a bar of 0.50 and 1.60 for predicting no change"}}, "known_limit": "Against 12 measured cases on GaN and SiC, ten of this method's conduction edges were within about 0.8 eV, as often high as low. MgO's was about 3 eV too low, and that of an oxide of Al and Ti 1.5 eV too high. So a change in the barrier for electrons between insulators was no better than predicting none. Where our DFT code holds a lanthanide's 4f shell in the core, it uses pslibrary's PAW files with an added f projector. That projector was set by agreement with VASP, so a repeat in VASP isn't wholly independent.", "caveats": ["The learned potential treated Dy as Y. DFT has Dy with its 4f shell in the core, so the edges leave out any 4f levels.", "By our own rule, a cell is partly crystallised if its cations' strongest Bragg peak is over half a perfect crystal's. Glassy ones have 0.15 to 0.4 of it, and some lie between.", "The hybrid's gaps of these glasses can miss those of real films by about 2 eV either way. Silica's is 9.9 eV against a measured 8.9 (Afanas'ev and Stesmans, 2000), and MgO's barriers on GaN are 2.3 eV for holes and 0.1 for electrons, against a measured 1.2 and 2.8 (Supardan and colleagues, 2019)."], "quench_ps": 13.8, "partly_crystallised": false, "strongest_bragg_peak_of_the_cations": 0.397, "barriers_ev": {"electrons": -0.059, "holes": 1.739}, "r2scan_gap_at_one_k_point_ev": 1.889, "largest_force_left_ev_angstrom": 0.23, "structure_from_learned_potential": {"lattice_angstrom": [[9.228, 5.328, 0.0], [-9.228, 5.328, 0.0], [0.0, 0.0, 48.839]], "sites_fractional": [["Si", 0.0034, 0.5071, 0.5612], ["Si", 0.1695, 0.8415, 0.5626], ["Si", 0.9971, 0.0059, 0.5634], ["Si", 0.1654, 0.3358, 0.5516], ["Si", 0.3308, 0.6728, 0.5624], ["Si", 0.3354, 0.1725, 0.5621], ["Si", 0.4979, 0.5029, 0.5623], ["Si", 0.6646, 0.8334, 0.5624], ["Si", 0.5029, 0.0011, 0.562], ["Si", 0.6658, 0.335, 0.5609], ["Si", 0.8326, 0.6667, 0.5635], ["Si", 0.8317, 0.169, 0.5609], ["C", 0.1673, 0.6725, 0.5484], ["C", 0.336, 0.0058, 0.5489], ["C", 0.1661, 0.1678, 0.548], ["C", 0.3331, 0.505, 0.5487], ["C", 0.499, 0.8326, 0.5485], ["C", 0.4998, 0.3382, 0.5486], ["C", 0.6656, 0.6671, 0.5493], ["C", 0.8309, 0.0015, 0.5488], ["C", 0.6671, 0.1693, 0.548], ["C", 0.8346, 0.5022, 0.5486], ["C", 0.9988, 0.8377, 0.5503], ["C", 0.9985, 0.3368, 0.5477], ["Si", 0.167, 0.6686, 0.5099], ["Si", 0.3341, 0.001, 0.5102], ["Si", 0.1664, 0.1652, 0.5089], ["Si", 0.3348, 0.5022, 0.5089], ["Si", 0.4997, 0.8334, 0.51], ["Si", 0.5004, 0.3343, 0.5099], ["Si", 0.6669, 0.6666, 0.5103], ["Si", 0.8321, 0.9992, 0.5101], ["Si", 0.6662, 0.1665, 0.5097], ["Si", 0.8336, 0.501, 0.51], ["Si", 0.9992, 0.8338, 0.5108], ["Si", 0.9985, 0.3338, 0.5085], ["C", 0.1667, 0.5, 0.4968], ["C", 0.3333, 0.8333, 0.4968], ["C", 0.1667, 1.0, 0.4968], ["C", 0.3333, 0.3333, 0.4968], ["C", 0.5, 0.6667, 0.4968], ["C", 0.5, 0.1667, 0.4968], ["C", 0.6667, 0.5, 0.4968], ["C", 0.8333, 0.8333, 0.4968], ["C", 0.6667, 1.0, 0.4968], ["C", 0.8333, 0.3333, 0.4968], ["C", 0.0, 0.6667, 0.4968], ["C", 0.0, 0.1667, 0.4968], ["Si", 0.1667, 0.5, 0.458], ["Si", 0.3333, 0.8333, 0.458], ["Si", 0.1667, 1.0, 0.458], ["Si", 0.3333, 0.3333, 0.458], ["Si", 0.5, 0.6667, 0.458], ["Si", 0.5, 0.1667, 0.458], ["Si", 0.6667, 0.5, 0.458], ["Si", 0.8333, 0.8333, 0.458], ["Si", 0.6667, 1.0, 0.458], ["Si", 0.8333, 0.3333, 0.458], ["Si", 0.0, 0.6667, 0.458], ["Si", 0.0, 0.1667, 0.458], ["C", 0.1667, 0.6667, 0.4451], ["C", 0.3333, 0.0, 0.4451], ["C", 0.1667, 0.1667, 0.4451], ["C", 0.3333, 0.5, 0.4451], ["C", 0.5, 0.8333, 0.4451], ["C", 0.5, 0.3333, 0.4451], ["C", 0.6667, 0.6667, 0.4451], ["C", 0.8333, 0.0, 0.4451], ["C", 0.6667, 0.1667, 0.4451], ["C", 0.8333, 0.5, 0.4451], ["C", 0.0, 0.8333, 0.4451], ["C", 0.0, 0.3333, 0.4451], ["Si", 0.1667, 0.6667, 0.4064], ["Si", 0.3333, 0.0, 0.4064], ["Si", 0.1667, 0.1667, 0.4064], ["Si", 0.3333, 0.5, 0.4064], ["Si", 0.5, 0.8333, 0.4064], ["Si", 0.5, 0.3333, 0.4064], ["Si", 0.6667, 0.6667, 0.4064], ["Si", 0.8333, 0.0, 0.4064], ["Si", 0.6667, 0.1667, 0.4064], ["Si", 0.8333, 0.5, 0.4064], ["Si", 0.0, 0.8333, 0.4064], ["Si", 0.0, 0.3333, 0.4064], ["C", 1.0, 0.5, 0.3937], ["C", 0.1667, 0.8333, 0.3937], ["C", 0.0, 0.0, 0.3937], ["C", 0.1667, 0.3333, 0.3937], ["C", 0.3333, 0.6667, 0.3937], ["C", 0.3333, 0.1667, 0.3937], ["C", 0.5, 0.5, 0.3937], ["C", 0.6667, 0.8333, 0.3937], ["C", 0.5, 1.0, 0.3937], ["C", 0.6667, 0.3333, 0.3937], ["C", 0.8333, 0.6667, 0.3937], ["C", 0.8333, 0.1667, 0.3937], ["Si", 1.0, 0.5, 0.3549], ["Si", 0.1667, 0.8333, 0.3549], ["Si", 0.0, 0.0, 0.3549], ["Si", 0.1667, 0.3333, 0.3549], ["Si", 0.3333, 0.6667, 0.3549], ["Si", 0.3333, 0.1667, 0.3549], ["Si", 0.5, 0.5, 0.3549], ["Si", 0.6667, 0.8333, 0.3549], ["Si", 0.5, 1.0, 0.3549], ["Si", 0.6667, 0.3333, 0.3549], ["Si", 0.8333, 0.6667, 0.3549], ["Si", 0.8333, 0.1667, 0.3549], ["C", 0.1667, 0.6667, 0.342], ["C", 0.3333, 0.0, 0.342], ["C", 0.1667, 0.1667, 0.342], ["C", 0.3333, 0.5, 0.342], ["C", 0.5, 0.8333, 0.342], ["C", 0.5, 0.3333, 0.342], ["C", 0.6667, 0.6667, 0.342], ["C", 0.8333, 0.0, 0.342], ["C", 0.6667, 0.1667, 0.342], ["C", 0.8333, 0.5, 0.342], ["C", 0.0, 0.8333, 0.342], ["C", 0.0, 0.3333, 0.342], ["H", 0.1667, 0.6667, 0.3201], ["H", 0.3333, 0.0, 0.3201], ["H", 0.1667, 0.1667, 0.3201], ["H", 0.3333, 0.5, 0.3201], ["H", 0.5, 0.8333, 0.3201], ["H", 0.5, 0.3333, 0.3201], ["H", 0.6667, 0.6667, 0.3201], ["H", 0.8333, 0.0, 0.3201], ["H", 0.6667, 0.1667, 0.3201], ["H", 0.8333, 0.5, 0.3201], ["H", 0.0, 0.8333, 0.3201], ["H", 0.0, 0.3333, 0.3201], ["Si", 0.0026, 0.4999, 0.0003], ["Si", 0.166, 0.8346, 0.9977], ["Si", 0.9929, 0.9972, 0.9982], ["Si", 0.1703, 0.33, 0.9977], ["Si", 0.3338, 0.67, 0.9981], ["Si", 0.3375, 0.1681, 0.9986], ["Si", 0.5005, 0.4996, 0.0115], ["Si", 0.6614, 0.8293, 0.0001], ["Si", 0.502, 0.0043, 0.9977], ["Si", 0.6719, 0.3411, 0.9998], ["Si", 0.8329, 0.6677, 0.9994], ["Si", 0.8327, 0.1679, 0.9981], ["C", 0.1685, 0.6689, 0.0122], ["C", 0.3341, 0.0006, 0.0116], ["C", 0.1668, 0.164, 0.0114], ["C", 0.3327, 0.5012, 0.0124], ["C", 0.4982, 0.8352, 0.0122], ["C", 0.501, 0.3324, 0.014], ["C", 0.6681, 0.6674, 0.0142], ["C", 0.8289, 0.999, 0.0123], ["C", 0.6677, 0.1703, 0.0118], ["C", 0.8368, 0.5037, 0.0132], ["C", 0.9994, 0.8341, 0.0119], ["C", 0.0032, 0.3317, 0.0117], ["Si", 0.1673, 0.668, 0.051], ["Si", 0.3329, 0.9995, 0.0507], ["Si", 0.1658, 0.1653, 0.0506], ["Si", 0.3313, 0.5003, 0.0522], ["Si", 0.4994, 0.8347, 0.051], ["Si", 0.5, 0.3314, 0.0528], ["Si", 0.6686, 0.6684, 0.0529], ["Si", 0.8326, 0.0005, 0.051], ["Si", 0.6671, 0.167, 0.0508], ["Si", 0.8347, 0.5008, 0.0515], ["Si", 0.0007, 0.8337, 0.0508], ["Si", 0.0001, 0.3321, 0.0508], ["C", 0.1667, 0.5, 0.0643], ["C", 0.3333, 0.8333, 0.0643], ["C", 0.1667, 1.0, 0.0643], ["C", 0.3333, 0.3333, 0.0643], ["C", 0.5, 0.6667, 0.0643], ["C", 0.5, 0.1667, 0.0643], ["C", 0.6667, 0.5, 0.0643], ["C", 0.8333, 0.8333, 0.0643], ["C", 0.6667, 1.0, 0.0643], ["C", 0.8333, 0.3333, 0.0643], ["C", 0.0, 0.6667, 0.0643], ["C", 0.0, 0.1667, 0.0643], ["Si", 0.1667, 0.5, 0.1031], ["Si", 0.3333, 0.8333, 0.1031], ["Si", 0.1667, 1.0, 0.1031], ["Si", 0.3333, 0.3333, 0.1031], ["Si", 0.5, 0.6667, 0.1031], ["Si", 0.5, 0.1667, 0.1031], ["Si", 0.6667, 0.5, 0.1031], ["Si", 0.8333, 0.8333, 0.1031], ["Si", 0.6667, 1.0, 0.1031], ["Si", 0.8333, 0.3333, 0.1031], ["Si", 0.0, 0.6667, 0.1031], ["Si", 0.0, 0.1667, 0.1031], ["C", 0.1667, 0.6667, 0.116], ["C", 0.3333, 0.0, 0.116], ["C", 0.1667, 0.1667, 0.116], ["C", 0.3333, 0.5, 0.116], ["C", 0.5, 0.8333, 0.116], ["C", 0.5, 0.3333, 0.116], ["C", 0.6667, 0.6667, 0.116], ["C", 0.8333, 0.0, 0.116], ["C", 0.6667, 0.1667, 0.116], ["C", 0.8333, 0.5, 0.116], ["C", 0.0, 0.8333, 0.116], ["C", 0.0, 0.3333, 0.116], ["Si", 0.1667, 0.6667, 0.1547], ["Si", 0.3333, 0.0, 0.1547], ["Si", 0.1667, 0.1667, 0.1547], ["Si", 0.3333, 0.5, 0.1547], ["Si", 0.5, 0.8333, 0.1547], ["Si", 0.5, 0.3333, 0.1547], ["Si", 0.6667, 0.6667, 0.1547], ["Si", 0.8333, 0.0, 0.1547], ["Si", 0.6667, 0.1667, 0.1547], ["Si", 0.8333, 0.5, 0.1547], ["Si", 0.0, 0.8333, 0.1547], ["Si", 0.0, 0.3333, 0.1547], ["C", 1.0, 0.5, 0.1674], ["C", 0.1667, 0.8333, 0.1674], ["C", 0.0, 0.0, 0.1674], ["C", 0.1667, 0.3333, 0.1674], ["C", 0.3333, 0.6667, 0.1674], ["C", 0.3333, 0.1667, 0.1674], ["C", 0.5, 0.5, 0.1674], ["C", 0.6667, 0.8333, 0.1674], ["C", 0.5, 1.0, 0.1674], ["C", 0.6667, 0.3333, 0.1674], ["C", 0.8333, 0.6667, 0.1674], ["C", 0.8333, 0.1667, 0.1674], ["Si", 1.0, 0.5, 0.2062], ["Si", 0.1667, 0.8333, 0.2062], ["Si", 0.0, 0.0, 0.2062], ["Si", 0.1667, 0.3333, 0.2062], ["Si", 0.3333, 0.6667, 0.2062], ["Si", 0.3333, 0.1667, 0.2062], ["Si", 0.5, 0.5, 0.2062], ["Si", 0.6667, 0.8333, 0.2062], ["Si", 0.5, 1.0, 0.2062], ["Si", 0.6667, 0.3333, 0.2062], ["Si", 0.8333, 0.6667, 0.2062], ["Si", 0.8333, 0.1667, 0.2062], ["C", 0.1667, 0.6667, 0.2191], ["C", 0.3333, 0.0, 0.2191], ["C", 0.1667, 0.1667, 0.2191], ["C", 0.3333, 0.5, 0.2191], ["C", 0.5, 0.8333, 0.2191], ["C", 0.5, 0.3333, 0.2191], ["C", 0.6667, 0.6667, 0.2191], ["C", 0.8333, 0.0, 0.2191], ["C", 0.6667, 0.1667, 0.2191], ["C", 0.8333, 0.5, 0.2191], ["C", 0.0, 0.8333, 0.2191], ["C", 0.0, 0.3333, 0.2191], ["H", 0.1667, 0.6667, 0.241], ["H", 0.3333, 0.0, 0.241], ["H", 0.1667, 0.1667, 0.241], ["H", 0.3333, 0.5, 0.241], ["H", 0.5, 0.8333, 0.241], ["H", 0.5, 0.3333, 0.241], ["H", 0.6667, 0.6667, 0.241], ["H", 0.8333, 0.0, 0.241], ["H", 0.6667, 0.1667, 0.241], ["H", 0.8333, 0.5, 0.241], ["H", 0.0, 0.8333, 0.241], ["H", 0.0, 0.3333, 0.241], ["O", 0.5339, 0.7378, 0.709], ["O", 0.9124, 0.9453, 0.6546], ["Ba", 0.6815, 0.6737, 0.8634], ["Ba", 0.4157, 0.0746, 0.6286], ["O", 0.012, 0.3482, 0.8696], ["Ba", 0.3263, 0.7876, 0.6956], ["O", 0.1964, 0.3386, 0.9648], ["O", 0.1284, 0.6975, 0.9125], ["O", 0.5425, 0.3994, 0.7386], ["O", 0.7438, 0.4157, 0.7917], ["O", 0.1734, 0.2613, 0.6711], ["Dy", 0.7103, 0.1887, 0.6859], ["O", 0.6587, 0.3321, 0.6511], ["O", 0.8463, 0.1879, 0.5941], ["Dy", 0.4899, 0.7074, 0.6287], ["O", 0.5207, 0.7586, 0.7894], ["O", 0.5164, 0.9976, 0.5945], ["O", 0.6079, 0.62, 0.6545], ["O", 0.6643, 0.8301, 0.596], ["O", 0.6512, 0.2048, 0.86], ["Dy", 0.7497, 0.3881, 0.746], ["Ba", 0.5227, 0.5108, 0.7909], ["O", 0.9369, 0.0787, 0.9081], ["Ba", 0.4168, 0.2536, 0.8628], ["Ba", 0.1455, 0.836, 0.8697], ["O", 0.8674, 0.3854, 0.7033], ["O", 0.953, 0.1512, 0.8167], ["O", 0.9213, 0.3364, 0.7607], ["Ba", 0.0059, 0.1828, 0.7354], ["O", 0.0951, 0.5671, 0.8001], ["Dy", 0.7661, 0.9727, 0.9396], ["O", 0.9003, 0.6029, 0.8526], ["O", 0.983, 0.5281, 0.6505], ["O", 0.4023, 0.0221, 0.9057], ["O", 0.8201, 0.6468, 0.5966], ["Dy", 0.8369, 0.3482, 0.6225], ["Dy", 0.0383, 0.8602, 0.7475], ["O", 0.0134, 0.5046, 0.5946], ["O", 0.0924, 0.8574, 0.7972], ["Dy", 0.9524, 0.1183, 0.8632], ["Dy", 0.1018, 0.0083, 0.679], ["O", 0.6655, 0.0703, 0.7921], ["Ba", 0.2447, 0.5455, 0.8417], ["Ba", 0.853, 0.5995, 0.6835], ["O", 0.5038, 0.0095, 0.964], ["O", 0.2752, 0.5996, 0.6525], ["Ba", 0.59, 0.9303, 0.746], ["Dy", 0.7383, 0.9109, 0.806], ["Ba", 0.1695, 0.0732, 0.9315], ["Dy", 0.8398, 0.3987, 0.8732], ["Dy", 0.9141, 0.636, 0.8075], ["Dy", 0.3474, 0.8314, 0.9351], ["Dy", 0.1075, 0.066, 0.8052], ["Dy", 0.0723, 0.4113, 0.6766], ["Ba", 0.0343, 0.3507, 0.9293], ["O", 0.9273, 0.6189, 0.7486], ["Dy", 0.1547, 0.6873, 0.6255], ["O", 0.329, 0.1881, 0.5949], ["Ba", 0.4192, 0.4769, 0.6994], ["O", 0.449, 0.4871, 0.8434], ["O", 0.1956, 0.0776, 0.7223], ["O", 0.3369, 0.6642, 0.9649], ["O", 0.2426, 0.8197, 0.7462], ["O", 0.3153, 0.1864, 0.785], ["O", 0.1797, 0.8466, 0.5955], ["O", 0.0027, 0.4973, 0.9672], ["O", 0.7256, 0.9359, 0.8524], ["O", 0.9725, 0.9928, 0.9652], ["Ba", 0.482, 0.5195, 0.948], ["O", 0.195, 0.8766, 0.6605], ["O", 0.9373, 0.976, 0.7704], ["O", 0.1305, 0.0751, 0.8523], ["O", 0.4617, 0.3378, 0.9121], ["O", 0.8811, 0.2228, 0.6517], ["O", 0.3603, 0.8292, 0.8507], ["O", 0.3664, 0.1892, 0.9658], ["O", 0.8171, 0.6668, 0.9664], ["O", 0.6097, 0.9114, 0.6519], ["Dy", 0.7308, 0.8553, 0.6852], ["O", 0.0014, 0.0383, 0.5958], ["Dy", 0.816, 0.0129, 0.6242], ["Dy", 0.3927, 0.1702, 0.7445], ["O", 0.9265, 0.8462, 0.7068], ["O", 0.3231, 0.6651, 0.5958], ["O", 0.4809, 0.5047, 0.5963], ["O", 0.5727, 0.1534, 0.7242], ["Dy", 0.8432, 0.2743, 0.8019], ["Ba", 0.1902, 0.2932, 0.6184], ["Ba", 0.3637, 0.8888, 0.7999], ["O", 0.6608, 0.3343, 0.5944], ["O", 0.5649, 0.8709, 0.9124], ["O", 0.7804, 0.0534, 0.7068], ["O", 0.1638, 0.8317, 0.964], ["Dy", 0.9404, 0.608, 0.9402], ["O", 0.6681, 0.3626, 0.9674], ["Dy", 0.6453, 0.4993, 0.6221], ["O", 0.7983, 0.4073, 0.9154], ["Dy", 0.5553, 0.2253, 0.9335], ["Dy", 0.1072, 0.5738, 0.7548], ["Dy", 0.5517, 0.9739, 0.874], ["O", 0.6473, 0.7991, 0.9676], ["O", 0.8291, 0.1656, 0.9645], ["O", 0.1838, 0.5067, 0.7161], ["O", 0.7583, 0.7147, 0.8141]]}, "structure_after_r2scan": {"lattice_angstrom": [[9.228, 5.328, 0.0], [-9.228, 5.328, 0.0], [0.0, 0.0, 48.839]], "sites_fractional": [["Si", 0.0002, 0.5032, 0.5615], ["Si", 0.1682, 0.8374, 0.5633], ["Si", 0.9966, 0.0022, 0.563], ["Si", 0.1647, 0.3338, 0.5517], ["Si", 0.3283, 0.6695, 0.5623], ["Si", 0.3353, 0.1706, 0.5621], ["Si", 0.497, 0.5008, 0.5619], ["Si", 0.6621, 0.8297, 0.5621], ["Si", 0.5032, 0.9996, 0.5624], ["Si", 0.6657, 0.3327, 0.5604], ["Si", 0.8323, 0.6651, 0.5631], ["Si", 0.831, 0.1653, 0.5608], ["C", 0.1649, 0.669, 0.5487], ["C", 0.3351, 0.003, 0.5495], ["C", 0.1656, 0.1661, 0.5482], ["C", 0.3321, 0.5029, 0.5484], ["C", 0.4972, 0.8306, 0.5487], ["C", 0.4992, 0.3361, 0.5485], ["C", 0.665, 0.6653, 0.5491], ["C", 0.8298, 0.998, 0.5488], ["C", 0.6667, 0.1669, 0.5479], ["C", 0.8337, 0.5005, 0.5484], ["C", 0.9992, 0.8354, 0.5503], ["C", 0.9977, 0.3343, 0.5478], ["Si", 0.1664, 0.668, 0.5101], ["Si", 0.3341, 0.0005, 0.5105], ["Si", 0.1664, 0.1652, 0.5088], ["Si", 0.3344, 0.5017, 0.5088], ["Si", 0.4992, 0.833, 0.5101], ["Si", 0.5004, 0.3339, 0.5099], ["Si", 0.6668, 0.6662, 0.5102], ["Si", 0.8317, 0.9984, 0.5101], ["Si", 0.6661, 0.1659, 0.5097], ["Si", 0.8338, 0.5009, 0.5099], ["Si", 0.9994, 0.8333, 0.5108], ["Si", 0.9985, 0.3335, 0.5085], ["C", 0.1667, 0.5, 0.4968], ["C", 0.3333, 0.8333, 0.4968], ["C", 0.1667, 1.0, 0.4968], ["C", 0.3333, 0.3333, 0.4968], ["C", 0.5, 0.6667, 0.4968], ["C", 0.5, 0.1667, 0.4968], ["C", 0.6667, 0.5, 0.4968], ["C", 0.8333, 0.8333, 0.4968], ["C", 0.6667, 1.0, 0.4968], ["C", 0.8333, 0.3333, 0.4968], ["C", 0.0, 0.6667, 0.4968], ["C", 0.0, 0.1667, 0.4968], ["Si", 0.1667, 0.5, 0.458], ["Si", 0.3333, 0.8333, 0.458], ["Si", 0.1667, 1.0, 0.458], ["Si", 0.3333, 0.3333, 0.458], ["Si", 0.5, 0.6667, 0.458], ["Si", 0.5, 0.1667, 0.458], ["Si", 0.6667, 0.5, 0.458], ["Si", 0.8333, 0.8333, 0.458], ["Si", 0.6667, 1.0, 0.458], ["Si", 0.8333, 0.3333, 0.458], ["Si", 0.0, 0.6667, 0.458], ["Si", 0.0, 0.1667, 0.458], ["C", 0.1667, 0.6667, 0.4451], ["C", 0.3333, 0.0, 0.4451], ["C", 0.1667, 0.1667, 0.4451], ["C", 0.3333, 0.5, 0.4451], ["C", 0.5, 0.8333, 0.4451], ["C", 0.5, 0.3333, 0.4451], ["C", 0.6667, 0.6667, 0.4451], ["C", 0.8333, 0.0, 0.4451], ["C", 0.6667, 0.1667, 0.4451], ["C", 0.8333, 0.5, 0.4451], ["C", 0.0, 0.8333, 0.4451], ["C", 0.0, 0.3333, 0.4451], ["Si", 0.1667, 0.6667, 0.4064], ["Si", 0.3333, 0.0, 0.4064], ["Si", 0.1667, 0.1667, 0.4064], ["Si", 0.3333, 0.5, 0.4064], ["Si", 0.5, 0.8333, 0.4064], ["Si", 0.5, 0.3333, 0.4064], ["Si", 0.6667, 0.6667, 0.4064], ["Si", 0.8333, 0.0, 0.4064], ["Si", 0.6667, 0.1667, 0.4064], ["Si", 0.8333, 0.5, 0.4064], ["Si", 0.0, 0.8333, 0.4064], ["Si", 0.0, 0.3333, 0.4064], ["C", 1.0, 0.5, 0.3937], ["C", 0.1667, 0.8333, 0.3937], ["C", 0.0, 0.0, 0.3937], ["C", 0.1667, 0.3333, 0.3937], ["C", 0.3333, 0.6667, 0.3937], ["C", 0.3333, 0.1667, 0.3937], ["C", 0.5, 0.5, 0.3937], ["C", 0.6667, 0.8333, 0.3937], ["C", 0.5, 1.0, 0.3937], ["C", 0.6667, 0.3333, 0.3937], ["C", 0.8333, 0.6667, 0.3937], ["C", 0.8333, 0.1667, 0.3937], ["Si", 1.0, 0.5, 0.3549], ["Si", 0.1667, 0.8333, 0.3549], ["Si", 0.0, 0.0, 0.3549], ["Si", 0.1667, 0.3333, 0.3549], ["Si", 0.3333, 0.6667, 0.3549], ["Si", 0.3333, 0.1667, 0.3549], ["Si", 0.5, 0.5, 0.3549], ["Si", 0.6667, 0.8333, 0.3549], ["Si", 0.5, 1.0, 0.3549], ["Si", 0.6667, 0.3333, 0.3549], ["Si", 0.8333, 0.6667, 0.3549], ["Si", 0.8333, 0.1667, 0.3549], ["C", 0.1667, 0.6667, 0.342], ["C", 0.3333, 0.0, 0.342], ["C", 0.1667, 0.1667, 0.342], ["C", 0.3333, 0.5, 0.342], ["C", 0.5, 0.8333, 0.342], ["C", 0.5, 0.3333, 0.342], ["C", 0.6667, 0.6667, 0.342], ["C", 0.8333, 0.0, 0.342], ["C", 0.6667, 0.1667, 0.342], ["C", 0.8333, 0.5, 0.342], ["C", 0.0, 0.8333, 0.342], ["C", 0.0, 0.3333, 0.342], ["H", 0.1667, 0.6667, 0.3201], ["H", 0.3333, 0.0, 0.3201], ["H", 0.1667, 0.1667, 0.3201], ["H", 0.3333, 0.5, 0.3201], ["H", 0.5, 0.8333, 0.3201], ["H", 0.5, 0.3333, 0.3201], ["H", 0.6667, 0.6667, 0.3201], ["H", 0.8333, 0.0, 0.3201], ["H", 0.6667, 0.1667, 0.3201], ["H", 0.8333, 0.5, 0.3201], ["H", 0.0, 0.8333, 0.3201], ["H", 0.0, 0.3333, 0.3201], ["Si", 0.0033, 0.4975, 0.0002], ["Si", 0.1674, 0.8342, 0.9986], ["Si", 0.9923, 0.9966, 0.9986], ["Si", 0.1711, 0.3296, 0.9983], ["Si", 0.3338, 0.6675, 0.9989], ["Si", 0.3359, 0.1655, 0.9979], ["Si", 0.5014, 0.499, 0.0107], ["Si", 0.6613, 0.8263, 0.0007], ["Si", 0.5011, 0.001, 0.9978], ["Si", 0.6724, 0.3395, 0.9992], ["Si", 0.8349, 0.6666, 0.999], ["Si", 0.832, 0.165, 0.9984], ["C", 0.1679, 0.6668, 0.0123], ["C", 0.3351, 0.0003, 0.0119], ["C", 0.1668, 0.1627, 0.0114], ["C", 0.3335, 0.4999, 0.0129], ["C", 0.4986, 0.8335, 0.0124], ["C", 0.501, 0.3313, 0.013], ["C", 0.6694, 0.6653, 0.0142], ["C", 0.8283, 0.9973, 0.0127], ["C", 0.667, 0.1687, 0.0115], ["C", 0.8372, 0.5017, 0.0128], ["C", 0.9998, 0.8335, 0.0119], ["C", 0.0028, 0.3298, 0.0119], ["Si", 0.1671, 0.6676, 0.051], ["Si", 0.3331, 0.9997, 0.0507], ["Si", 0.1659, 0.1648, 0.0505], ["Si", 0.3318, 0.5001, 0.0524], ["Si", 0.4994, 0.8345, 0.051], ["Si", 0.4999, 0.3313, 0.0524], ["Si", 0.6686, 0.6677, 0.0529], ["Si", 0.8323, 0.0001, 0.0511], ["Si", 0.667, 0.1668, 0.0506], ["Si", 0.8347, 0.5004, 0.0512], ["Si", 0.0005, 0.8333, 0.0507], ["Si", 0.0, 0.3316, 0.0508], ["C", 0.1667, 0.5, 0.0643], ["C", 0.3333, 0.8333, 0.0643], ["C", 0.1667, 1.0, 0.0643], ["C", 0.3333, 0.3333, 0.0643], ["C", 0.5, 0.6667, 0.0643], ["C", 0.5, 0.1667, 0.0643], ["C", 0.6667, 0.5, 0.0643], ["C", 0.8333, 0.8333, 0.0643], ["C", 0.6667, 1.0, 0.0643], ["C", 0.8333, 0.3333, 0.0643], ["C", 0.0, 0.6667, 0.0643], ["C", 0.0, 0.1667, 0.0643], ["Si", 0.1667, 0.5, 0.1031], ["Si", 0.3333, 0.8333, 0.1031], ["Si", 0.1667, 1.0, 0.1031], ["Si", 0.3333, 0.3333, 0.1031], ["Si", 0.5, 0.6667, 0.1031], ["Si", 0.5, 0.1667, 0.1031], ["Si", 0.6667, 0.5, 0.1031], ["Si", 0.8333, 0.8333, 0.1031], ["Si", 0.6667, 1.0, 0.1031], ["Si", 0.8333, 0.3333, 0.1031], ["Si", 0.0, 0.6667, 0.1031], ["Si", 0.0, 0.1667, 0.1031], ["C", 0.1667, 0.6667, 0.116], ["C", 0.3333, 0.0, 0.116], ["C", 0.1667, 0.1667, 0.116], ["C", 0.3333, 0.5, 0.116], ["C", 0.5, 0.8333, 0.116], ["C", 0.5, 0.3333, 0.116], ["C", 0.6667, 0.6667, 0.116], ["C", 0.8333, 0.0, 0.116], ["C", 0.6667, 0.1667, 0.116], ["C", 0.8333, 0.5, 0.116], ["C", 0.0, 0.8333, 0.116], ["C", 0.0, 0.3333, 0.116], ["Si", 0.1667, 0.6667, 0.1547], ["Si", 0.3333, 0.0, 0.1547], ["Si", 0.1667, 0.1667, 0.1547], ["Si", 0.3333, 0.5, 0.1547], ["Si", 0.5, 0.8333, 0.1547], ["Si", 0.5, 0.3333, 0.1547], ["Si", 0.6667, 0.6667, 0.1547], ["Si", 0.8333, 0.0, 0.1547], ["Si", 0.6667, 0.1667, 0.1547], ["Si", 0.8333, 0.5, 0.1547], ["Si", 0.0, 0.8333, 0.1547], ["Si", 0.0, 0.3333, 0.1547], ["C", 1.0, 0.5, 0.1674], ["C", 0.1667, 0.8333, 0.1674], ["C", 0.0, 0.0, 0.1674], ["C", 0.1667, 0.3333, 0.1674], ["C", 0.3333, 0.6667, 0.1674], ["C", 0.3333, 0.1667, 0.1674], ["C", 0.5, 0.5, 0.1674], ["C", 0.6667, 0.8333, 0.1674], ["C", 0.5, 1.0, 0.1674], ["C", 0.6667, 0.3333, 0.1674], ["C", 0.8333, 0.6667, 0.1674], ["C", 0.8333, 0.1667, 0.1674], ["Si", 1.0, 0.5, 0.2062], ["Si", 0.1667, 0.8333, 0.2062], ["Si", 0.0, 0.0, 0.2062], ["Si", 0.1667, 0.3333, 0.2062], ["Si", 0.3333, 0.6667, 0.2062], ["Si", 0.3333, 0.1667, 0.2062], ["Si", 0.5, 0.5, 0.2062], ["Si", 0.6667, 0.8333, 0.2062], ["Si", 0.5, 1.0, 0.2062], ["Si", 0.6667, 0.3333, 0.2062], ["Si", 0.8333, 0.6667, 0.2062], ["Si", 0.8333, 0.1667, 0.2062], ["C", 0.1667, 0.6667, 0.2191], ["C", 0.3333, 0.0, 0.2191], ["C", 0.1667, 0.1667, 0.2191], ["C", 0.3333, 0.5, 0.2191], ["C", 0.5, 0.8333, 0.2191], ["C", 0.5, 0.3333, 0.2191], ["C", 0.6667, 0.6667, 0.2191], ["C", 0.8333, 0.0, 0.2191], ["C", 0.6667, 0.1667, 0.2191], ["C", 0.8333, 0.5, 0.2191], ["C", 0.0, 0.8333, 0.2191], ["C", 0.0, 0.3333, 0.2191], ["H", 0.1667, 0.6667, 0.241], ["H", 0.3333, 0.0, 0.241], ["H", 0.1667, 0.1667, 0.241], ["H", 0.3333, 0.5, 0.241], ["H", 0.5, 0.8333, 0.241], ["H", 0.5, 0.3333, 0.241], ["H", 0.6667, 0.6667, 0.241], ["H", 0.8333, 0.0, 0.241], ["H", 0.6667, 0.1667, 0.241], ["H", 0.8333, 0.5, 0.241], ["H", 0.0, 0.8333, 0.241], ["H", 0.0, 0.3333, 0.241], ["O", 0.5318, 0.6935, 0.7096], ["O", 0.8994, 0.9058, 0.6517], ["Ba", 0.6518, 0.5991, 0.8648], ["Ba", 0.4096, 0.0667, 0.6283], ["O", 0.9936, 0.2965, 0.8643], ["Ba", 0.3282, 0.7549, 0.6969], ["O", 0.2004, 0.3405, 0.9655], ["O", 0.0977, 0.6748, 0.9146], ["O", 0.5252, 0.3229, 0.7348], ["O", 0.7265, 0.3547, 0.7896], ["O", 0.1629, 0.2254, 0.6703], ["Dy", 0.7017, 0.107, 0.6848], ["O", 0.6498, 0.3255, 0.6489], ["O", 0.8465, 0.1782, 0.594], ["Dy", 0.4812, 0.6913, 0.6277], ["O", 0.481, 0.6926, 0.7937], ["O", 0.5204, 0.9969, 0.595], ["O", 0.5895, 0.5959, 0.6538], ["O", 0.657, 0.8209, 0.5958], ["O", 0.6303, 0.1517, 0.8602], ["Dy", 0.7328, 0.3155, 0.7448], ["Ba", 0.51, 0.4496, 0.7902], ["O", 0.9225, 0.0479, 0.9081], ["Ba", 0.3963, 0.1956, 0.8645], ["Ba", 0.1167, 0.7808, 0.8676], ["O", 0.8524, 0.3156, 0.7026], ["O", 0.9175, 0.0697, 0.8159], ["O", 0.9054, 0.2683, 0.7592], ["Ba", 0.0227, 0.1479, 0.732], ["O", 0.053, 0.4857, 0.7992], ["Dy", 0.7527, 0.9624, 0.9403], ["O", 0.8664, 0.5395, 0.8521], ["O", 0.9744, 0.5019, 0.652], ["O", 0.3895, 0.0024, 0.9063], ["O", 0.8208, 0.6475, 0.5962], ["Dy", 0.8269, 0.3296, 0.6226], ["Dy", 0.02, 0.8024, 0.7415], ["O", 0.0027, 0.4938, 0.595], ["O", 0.0765, 0.7918, 0.8037], ["Dy", 0.9358, 0.0663, 0.8628], ["Dy", 0.0889, 0.9604, 0.6751], ["O", 0.647, 0.0156, 0.7931], ["Ba", 0.2403, 0.5058, 0.8371], ["Ba", 0.8069, 0.5158, 0.6863], ["O", 0.5015, 0.001, 0.964], ["O", 0.2676, 0.5719, 0.6518], ["Ba", 0.6324, 0.8791, 0.7479], ["Dy", 0.6956, 0.8492, 0.8121], ["Ba", 0.146, 0.0238, 0.9324], ["Dy", 0.8206, 0.3403, 0.8726], ["Dy", 0.8889, 0.5749, 0.8078], ["Dy", 0.3298, 0.8147, 0.9368], ["Dy", 0.0793, 0.9934, 0.8031], ["Dy", 0.0576, 0.3765, 0.6761], ["Ba", 0.031, 0.3253, 0.9299], ["O", 0.9037, 0.5529, 0.7443], ["Dy", 0.1468, 0.6701, 0.6262], ["O", 0.3292, 0.1868, 0.595], ["Ba", 0.4047, 0.4311, 0.6975], ["O", 0.4304, 0.4236, 0.8404], ["O", 0.1837, 0.0159, 0.7179], ["O", 0.3353, 0.6586, 0.9657], ["O", 0.2134, 0.7642, 0.7459], ["O", 0.2879, 0.1007, 0.7811], ["O", 0.1778, 0.8369, 0.5963], ["O", 0.0037, 0.4893, 0.967], ["O", 0.6986, 0.8758, 0.8561], ["O", 0.9679, 0.9928, 0.9658], ["Ba", 0.4742, 0.515, 0.9472], ["O", 0.2029, 0.8513, 0.6588], ["O", 0.9392, 0.9217, 0.7647], ["O", 0.1087, 0.02, 0.8519], ["O", 0.4924, 0.349, 0.9094], ["O", 0.8732, 0.194, 0.6504], ["O", 0.3444, 0.7848, 0.851], ["O", 0.3615, 0.1819, 0.9647], ["O", 0.8218, 0.6627, 0.9659], ["O", 0.6079, 0.8928, 0.6543], ["Dy", 0.7223, 0.7982, 0.682], ["O", 0.0014, 0.0305, 0.5956], ["Dy", 0.8158, 0.9953, 0.6228], ["Dy", 0.3763, 0.0948, 0.7412], ["O", 0.9149, 0.7851, 0.7016], ["O", 0.3174, 0.6576, 0.5958], ["O", 0.4792, 0.5028, 0.5959], ["O", 0.5555, 0.0646, 0.7228], ["Dy", 0.8389, 0.2227, 0.801], ["Ba", 0.1865, 0.2852, 0.6179], ["Ba", 0.3524, 0.8523, 0.7984], ["O", 0.662, 0.3305, 0.5937], ["O", 0.5435, 0.8403, 0.9151], ["O", 0.7949, 0.0011, 0.7051], ["O", 0.1731, 0.838, 0.9652], ["Dy", 0.8988, 0.5542, 0.9399], ["O", 0.6732, 0.3605, 0.9663], ["Dy", 0.6451, 0.4934, 0.6202], ["O", 0.7868, 0.3456, 0.9155], ["Dy", 0.5468, 0.2072, 0.934], ["Dy", 0.0857, 0.5192, 0.7539], ["Dy", 0.5309, 0.9273, 0.8754], ["O", 0.6465, 0.791, 0.9684], ["O", 0.8257, 0.1583, 0.9648], ["O", 0.1718, 0.4593, 0.7164], ["O", 0.738, 0.6623, 0.813]]}, "definitions": "The barrier for holes is the channel's valence edge less the insulator's, and that for electrons is the insulator's conduction edge less the channel's. By our own rule, the glass's valence edge passes over one filled level for every 20 anions, which in oxides usually puts it 0.2 to 0.7 eV under the highest, and with nitrogen can put it further. Its conduction edge passes over up to as many empty levels that are spread over fewer than ten atoms.", "run_times": ["r²SCAN and HSE06 on the channel's crystal in our DFT code (8 atoms): 8 s on 16 vCPUs (Intel Xeon).", "melt, quench and vibrations of the glass with PET-MAD, 6 runs (92 atoms): 1,595 to 1,650 s each on 4 vCPUs (AMD EPYC).", "r²SCAN relaxation of the glass in our DFT code, 6 runs (92 atoms): 220 to 432 s each on 16 vCPUs (Intel Xeon).", "levels of the glass in our DFT code, once with HSE06 and twice with dielectric-dependent PBE0, 6 runs (92 atoms): 389 to 775 s each on 16 vCPUs (Intel Xeon).", "melt and quench of the insulator on the channel with PET-MAD, 10 runs (272 atoms): 1,109 to 1,597 s each on 16 vCPUs (AMD EPYC).", "r²SCAN relaxation of the stack in our DFT code, 10 runs (368 atoms): 346 to 741 s each on 16 vCPUs (Intel Xeon)."]}